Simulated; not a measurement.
{"formula": "BaTeSe", "space_group": "Imm2", "property": "Seebeck coefficient against doping and temperature", "of": {"carriers": "electrons"}, "method": {"name": "Boltzmann equation at a constant relaxation time, on HSE06's bands with spin–orbit coupling, as our own script fitted them to its levels and r²SCAN's", "program": "The DFT code and BoltzTraP2 26.3.1", "known_error": "In our tests on five undoped semimetals at 300 K, it had the wrong sign in two, and missed the measured coefficients by 8 to 79 μV/K, while it gave another, Fe₂VAl, a false gap of about 1 eV. In later tests with the DFT code on ScAs and WSi₂, whose bands overlap by over 1 eV, it had the right signs, and missed their small coefficients by up to 7 μV/K. Our only test on a doped crystal whose bands overlap by over 0.1 eV in r²SCAN was Cu₃SbSe₄, which is really a semiconductor, and there it missed measured coefficients by up to 370 μV/K. Our checks add no k-points between the lines that a note describes, so a value can occasionally be off by several times what they show, above all where many bands cross near an edge, as in a supercell."}, "notes": ["Each mass is that of one parabolic band with as many electrons and the same conductivity or Seebeck coefficient. Those are of the electrons alone, and count the undoped crystal's own among them. The Seebeck mass is null where no such band was found.", "While one sign of carrier conducts, the coefficient depends on how the relaxation time changes with energy, and not on its length. The second set of values has scattering in proportion to the density of states, which in doped crystals missed measurements by more, nearly always falling short, and sometimes had the wrong sign. Among undoped semimetals it had the measured sign in CoSi, NbP, NbAs, TaAs and ScAs, but on r²SCAN's bands not in Fe₂VAl.", "Doping only moves the Fermi level in the static crystal's bands, which is crude at 10²¹ per cm³. Phonon drag and polarons are left out, and whether the crystal can be so doped or so heated isn't calculated."], "caution": "Some of these results are doubtful; see the notes after them.", "values": {"net_doping_per_cm3": [1e+18, 1e+19, 1e+20, 1e+21], "seebeck_coefficient_microvolt_per_K": {"300 K": [null, null, null, -1], "600 K": [-8, -8, -7, 0], "900 K": [-13, -13, -12, -2]}, "seebeck_coefficient_with_scattering_by_density_of_states_microvolt_per_K": {"300 K": [-10, -10, -10, -12], "600 K": [-23, -23, -22, -39], "900 K": [-41, -41, -41, -61]}, "seebeck_coefficient_by_axis_microvolt_per_K": {"a": {"300 K": [19, 19, 20, 49], "600 K": [38, 38, 40, 88], "900 K": [56, 57, 59, 118]}, "b": {"300 K": [null, null, null, null], "600 K": [-12, -12, -11, -3], "900 K": [-19, -19, -17, -6]}, "c": {"300 K": [null, null, null, null], "600 K": [null, null, null, null], "900 K": [null, null, null, null]}}, "conductivity_over_relaxation_time_1e18_per_ohm_m_s": {"300 K": [240, 240, 240, null], "600 K": [240, 240, 240, 250], "900 K": [230, 230, 240, 250]}, "conductivity_over_relaxation_time_by_axis_1e18_per_ohm_m_s": {"a": {"300 K": [56, 56, 53, 22], "600 K": [55, 55, 52, 22], "900 K": [54, 54, 52, 22]}, "b": {"300 K": [660, 660, 670, null], "600 K": [650, 650, 660, 720], "900 K": [640, 640, 650, 720]}, "c": {"300 K": [null, null, null, null], "600 K": [null, null, null, null], "900 K": [null, null, null, null]}}, "undoped_seebeck_coefficient_microvolt_per_K": {"300 K": null, "600 K": -8, "900 K": -13}, "undoped_seebeck_coefficient_with_scattering_by_density_of_states_microvolt_per_K": {"300 K": -10, "600 K": -23, "900 K": -41}, "undoped_seebeck_coefficient_by_axis_microvolt_per_K": {"a": {"300 K": 19, "600 K": 38, "900 K": 56}, "b": {"300 K": null, "600 K": -12, "900 K": -19}, "c": {"300 K": null, "600 K": null, "900 K": null}}, "undoped_conductivity_over_relaxation_time_1e18_per_ohm_m_s": {"300 K": 240, "600 K": 240, "900 K": 230}, "undoped_conductivity_over_relaxation_time_by_axis_1e18_per_ohm_m_s": {"a": {"300 K": 56, "600 K": 55, "900 K": 54}, "b": {"300 K": 660, "600 K": 650, "900 K": 640}, "c": {"300 K": null, "600 K": null, "900 K": null}}, "undoped_carriers_of_each_sign_per_cm3": {"300 K": 9.8e+20, "600 K": 9.8e+20, "900 K": 9.8e+20}, "fermi_level_above_the_conduction_band_bottom_eV": {"300 K": [0.48, 0.49, 0.5, 0.71], "600 K": [0.49, 0.49, 0.51, 0.72], "900 K": [0.49, 0.5, 0.51, 0.73]}, "conductivity_mass_in_electron_masses": {"300 K": [0.13, 0.13, 0.13, null], "600 K": [0.13, 0.13, 0.13, 0.16], "900 K": [0.13, 0.13, 0.14, 0.16]}, "seebeck_mass_in_electron_masses": {"300 K": [null, null, null, null], "600 K": [0.23, 0.22, 0.21, 0.097], "900 K": [0.24, 0.24, 0.23, 0.11]}, "highest_power_factor_over_relaxation_time_1e10_W_per_m_K2_s": {"300 K": null, "600 K": 1.5, "900 K": 4.1}, "doping_at_that_power_factor_per_cm3": {"300 K": null, "600 K": 1e+17, "900 K": 1e+17}, "seebeck_coefficient_at_that_power_factor_microvolt_per_K": {"300 K": null, "600 K": -8, "900 K": -13}, "overlap_of_these_bands_eV": 0.92}, "structure": {"cell": {"a": 4.401, "b": 5.504, "c": 17.458}, "sites": [["Ba", "2a", 0, 0, 0], ["Ba", "2a", 0, 0, 0.2821], ["Te", "2a", 0, 0, 0.4767], ["Te", "2a", 0, 0, 0.6512], ["Se", "2a", 0, 0, 0.8092], ["Se", "2b", 0, 0.5, 0.6439]], "relaxed_in": "r²SCAN+rVV10", "starting_structure": "a calculated one from the Alexandria database"}, "ground_state": {"method": "r²SCAN+rVV10", "program": "dft", "energy_above_hull_meV_per_atom": 101, "magnetic_order": "none"}, "notes_on_the_results": {"notes": ["The bands are r²SCAN's, corrected by a fit to HSE06's own levels at 54 k-points. Near the edges the fit misses a point that is left out of it by about 8 meV, on average.", "The bands have an overlap of 0.92 eV, against an overlap of 1.08 eV in r²SCAN with spin–orbit coupling. A narrow gap or an overlap can change much with the method, and these results with it. HSE06 was made self-consistent on a thin k-mesh, which can widen a narrow gap by about 0.05 eV.", "Within 0.3 eV of their bottom, the conduction bands have minima at a point near k = (0.2, 0.5, 0.49) (4 valleys, in one spin–orbit branch) and at a point near k = (0.21, 0.5, 0.5) (4 valleys, in one spin–orbit branch, 0.02 eV higher). Here k is in the reciprocal axes of the conventional cell. Valleys with a barrier of under 15 meV between them count as one. Where the coupling parts the spins, a valley that is named for a point may lie beside it. Where two bands cross, the interpolation can make the crossing look like a valley.", "The sums count the calculated bands' states within 1.2 eV of the band edges, with BoltzTraP2's limit on the Fermi function's argument (fd._FD_XMAX) set to 60. For the second set, our script finds the mean squared velocity at each energy in bins of 0.005 meV, on up to eight randomly shifted k-meshes.", "BoltzTraP2 interpolated the bands from 1,416 k-points that symmetry leaves distinct, and misses further points in and around the overlap by about 2 meV. The crystal's lattice planes lie up to 8.7 Å apart, so each k-point near a band edge was put on a line of 16 across the zone, at right angles to those planes. As a check, the sums were repeated with lines of half as many, and with a Fourier series that is smoother from one line to the next, and on a coarser mesh of the interpolated bands, each time with other random shifts. That changes the given tables of Seebeck coefficients and conductivities by 4% or less, with a coefficient's size taken as at least 86 μV/K and at most 500. Any that it changes by over 5%, or doesn't give, is null, as is an axis's coefficient wherever its conductivity is. So is any mass or power factor that rests on one, or itself changes by over 10%, or whose best doping isn't settled. The values along an axis are null wherever it conducts under 2% as well as the best, since the fit's errors of a few meV can exceed the bands' own dispersion along it.", "If the real crystal has a gap, even HSE06 may leave it too narrow or closed, since the structure was relaxed without one, which can move the bonds that set it.", "The undoped crystal's own electrons and holes change the coefficient by 10 μV/K or more up to 10²⁰ per cm³ at 300 K, up to 10²¹ at 600 K and up to 10²¹ at 900 K, and the second set's often at heavier doping and lower temperature too. Those values hang on the overlap, and on giving electrons and holes the same relaxation time.", "The undoped values hang on the overlap, and the coefficient above all on the assumption that electrons and holes have the same relaxation time.", "The values without an axis are for grains of all orientations side by side. It can conduct under 5% as well along a and along c as it does at best, so the coefficient there is of little use, and a few carriers of the other sign can set it.", "The highest power factor is sought among the dopings of 10¹⁷ to 10²¹ per cm³ that give the coefficient the carriers' own sign, and leave the Fermi level within 0.5 eV of the overlap. At 600 and 900 K it is still rising at one of those limits. At 600 and 900 K its coefficient is under 100 μV/K in size, so the carriers' own conduction of heat would leave a poor thermoelectric."]}, "run_times": {"this_property": ["r²SCAN single point, 2 runs (6 atoms): 9 s (48 k-points) and 38 s (405 k-points) on 4 vCPUs.", "r²SCAN single point with band energies (6 atoms, 240 k-points, bands at 176 k-points): 12 s on 16 vCPUs (AMD EPYC).", "r²SCAN+SOC single point with band energies, 11 runs (6 atoms, 288 k-points): from 9 s (bands at 6 k-points) to 49 s (bands at 131 k-points) on 16 vCPUs, summing to 5.0 min.", "Gaussian-process model of a hybrid's correction to the bands, 3 runs: 1 to 2 s each on 4 vCPUs (AMD EPYC), summing to 5 s.", "HSE06+SOC single point with band energies, 2 runs (6 atoms, 15 k-points, light settings): 55 s (bands at 20 k-points) and 71 s (bands at 28 k-points) on 16 vCPUs (AMD EPYC).", "r²SCAN+SOC single point with band energies, 4 runs (6 atoms, 288 k-points): from 86 s (bands at 161 k-points) to 2.3 min (bands at 160 k-points) on 16 vCPUs (Intel Xeon), summing to 7.4 min.", "BoltzTraP2, band interpolation and Boltzmann transport, 4 runs (6 atoms, 14 bands): from 58 s to 2.4 min (both of those: 1,416 irreducible k-points) on 4 vCPUs, summing to 7.3 min.", "BoltzTraP2, band interpolation and search for valleys (6 atoms, 14 bands, 779 irreducible k-points): 33 s on 4 vCPUs (AMD EPYC).", "Together these used 4.5 vCPU-hours."]}}